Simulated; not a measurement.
{"formula": "Cs3Ca2CdBr9", "space_group": "P-3m1", "property": "refractive index and optical absorption", "method": {"name": "r²SCAN+rVV10 by independent particles, moved to HSE06's gap, without excitons, local fields, phonons or spin–orbit coupling", "program": "dft", "known_error": "In our tests on 54 crystals with direct gaps over 1.2 eV, it missed the refractive index measured below the gap by 3% on average, while Abbe numbers were about a quarter too high, and absorption near the edge was often only half the measured."}, "notes": ["The onsets rest on HSE06's gap, which is too narrow in such halides, and leave out excitons, which lower a real edge and so take back part of that error. In our tests on five, that gap lay from 1.5 eV under the measured edge of absorption to 0.3 above it.", "Coordinates of k are in the reciprocal axes of the conventional cell.", "The remaining notes are on the crystal's structure and ground state.", "The gap of a halide in r²SCAN+rVV10 is typically 25 to 35% too narrow, by our tests."], "caution": "Some of these results are doubtful; see the notes after them.", "values": {"refractive_index_at_long_wavelengths": 1.78, "electronic_permittivity": 3.16, "refractive_index_at_589_nm": 1.81, "birefringence_at_long_wavelengths": 0.0, "birefringence_at_589_nm": 0.0, "abbe_number": 32, "onset_of_direct_absorption_at_1_per_μm_eV": 4.9, "onset_above_band_gap_eV": 0.31, "onset_of_direct_absorption_at_10_per_μm_eV": 5.26, "direct_absorption_at_589_nm_per_μm": 0, "efficiency_of_an_ideal_solar_cell_0.5_μm_thick_by_direct_absorption_percent": 0.0}, "structure": {"cell": {"a": 7.921, "c": 9.703}, "sites": [["Cs", "1a", 0, 0, 0], ["Cs", "2d", "1/3", "2/3", 0.3347], ["Ca", "2d", "1/3", "2/3", 0.8295], ["Cd", "1b", 0, 0, 0.5], ["Br", "3e", 0.5, 0, 0], ["Br", "6i", 0.1636, 0.8364, 0.663]], "relaxed_in": "r²SCAN+rVV10", "starting_structure": "a calculated one from the Alexandria database"}, "ground_state": {"method": "r²SCAN+rVV10", "program": "dft", "energy_above_hull_meV_per_atom": 9, "magnetic_order": "none"}, "notes_on_the_results": {"notes": ["Every transition is moved up by 0.63 eV, which makes the least direct gap 4.74 eV, as in HSE06. The band gap in HSE06 is 4.58 eV, and without phonons nothing is absorbed between the two.", "The transition across r²SCAN+rVV10's least direct gap, at a point near k = (0, 0, 0.07), is forbidden or nearly so: its Kane energy 2|p|²/m is under 0.01 eV. The first transition at that point whose mean Kane energy is 1 eV or more lies 0.18 eV higher.", "Up to 12 eV, the mean ε₂, smoothed by 0.1 eV, has peaks of 1.2 at 5.5 eV, 7.1 at 7.1 eV, 4.5 at 8.5 eV and 4.2 at 9.3 eV.", "Spin–orbit coupling, which is left out, narrows the band gap by 0.10 eV, and may move the onsets by as much."]}, "run_times": {"this_property": ["HSE06 single point with band energies (15 atoms, 18 k-points, bands at 4 k-points): 18 s on 16 vCPUs (AMD EPYC).", "r²SCAN+rVV10 single point with independent-particle optics (15 atoms, 36 k-points, 165 bands, k·p interpolation between the k-points): 2.2 min on 4 vCPUs (Intel Xeon).", "r²SCAN+rVV10 single point with independent-particle optics (15 atoms, 36 k-points, 1 k-point for the optics, 52 empty bands): 53 s on 4 vCPUs (Intel Xeon).", "Together these used 17 vCPU-minutes."]}}